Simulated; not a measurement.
{"formula": "Ru2Zn6Ga", "space_group": "C2/m", "property": "relaxed structure and formation energy", "method": {"name": "r²SCAN", "program": "dft", "known_error": "On alloys and other crystals with few anions or none in our tests, it missed measured formation enthalpies by 0.05 eV per atom and volumes by 1.5% on average. Its competing phases and elements may have used any of our builds. Put on one zero, their energies agreed within 0.13 meV per atom in nine of ten, but about one magnetic run in fifty ended in another state."}, "notes": ["A learned potential took the relaxation's first steps, and DFT finished it. No distortion of lower symmetry was looked for, except any that an order of spins or orbitals brings, so the crystal may be unstable against one.", "The hull is built from a list of measured and predicted phases of these elements, in the same method. Most of those were relaxed by a learned potential and then loosely by DFT, which in a few left the potential's cell as it was.", "In our tests the cohesive energies of 22 transition metals missed by 0.4 eV per atom on average, and a compound carries its elements' errors in proportion.", "The states at the Fermi level are averaged over about 0.1 eV.", "A label such as Zn1 counts that element's sites, in the structure's order.", "The formation energy is relative to hcp Ru, hcp Zn and α-Ga.", "Our list of phases has no other structure of this formula, so none was compared.", "The calculation leaves out spin–orbit coupling, which is strong on Ru, and can change or remove the moments, and with them the order and any gap."], "caution": "Some of these results are doubtful; see the notes after them.", "values": {"formation_energy_eV_per_atom": -0.13, "energy_above_hull_meV_per_atom": 83, "cohesive_energy_eV_per_atom": 2.83, "band_gap_eV": 0.0, "states_at_fermi_level_per_eV_per_atom": 0.29, "unenhanced_sommerfeld_coefficient_mJ_per_K2_per_mol_of_atoms": 0.67, "density_g_per_cm3": 8.91, "volume_Å3_per_atom": 13.75, "magnetic_order": "antiferromagnetic", "kind_of_order_is_decided_in_this_method": false, "net_moment_μB_per_formula_unit": 0.0, "dimensions_of_bonding": 3, "is_polar": false, "nearest_neighbours_Å": {"Ru–Ga": 2.48, "Zn–Zn": 2.54}, "neighbours": {"Ru": "2 Ga at 2.48 Å, 9 Zn at 2.68 to 2.82 Å and 1 Ru at 3.09 Å", "Zn1": "7 Zn at 2.59 to 2.82 Å, 4 Ru (2 at 2.68 and 2 at 2.70 Å) and 1 Ga at 2.83 Å [cuboctahedron]", "Zn2": "8 Zn at 2.54 to 2.75 Å, 3 Ru (2 at 2.71 and 1 at 2.82 Å) and 1 Ga at 2.83 Å [cuboctahedron]", "Zn3": "8 Zn at 2.60 to 2.82 Å, 2 Ru at 2.70 and 2.71 Å and 2 Ga at 2.74 Å [cuboctahedron]", "Ga": "4 Ru at 2.48 Å and 8 Zn (4 at 2.74 and 4 at 2.83 Å) [cuboctahedron]"}, "shortest_distances_of_other_pairs_Å": {"Ga–Ga": 3.57}, "lowest_mixture_of_other_formulas": [{"formula": "RuZn3", "space_group": "I4/mmm", "share_of_atoms": 0.444, "formation_energy_eV_per_atom": -0.175, "structure_is_from": "the Materials Project"}, {"formula": "RuZn6", "space_group": "Fm-3m", "share_of_atoms": 0.389, "formation_energy_eV_per_atom": -0.162, "structure_is_from": "OQMD"}, {"formula": "RuGa2", "space_group": "Fddd", "share_of_atoms": 0.167, "formation_energy_eV_per_atom": -0.439, "structure_is_from": "the Materials Project"}], "energy_above_that_mixture_meV_per_atom": 83}, "structure": {"cell": {"a": 12.118, "b": 3.565, "c": 6.089, "beta": 109.82}, "sites": [["Ru", "4i", 0.4477, 0, 0.6988], ["Zn", "4i", 0.1054, 0, 0.6499], ["Zn", "4i", 0.2266, 0, 0.3417], ["Zn", "4i", 0.3286, 0, 0.0016], ["Ga", "2a", 0, 0, 0]], "relaxed_in": "r²SCAN", "before_relaxation": {"source": "a calculated one from the Alexandria database", "space_group": "C2/m", "cell": {"a": 12.191, "b": 3.732, "c": 6.018, "beta": 110.05}, "sites": [["Ru", "4i", 0.4497, 0, 0.7034], ["Zn", "4i", 0.1049, 0, 0.6481], ["Zn", "4i", 0.2257, 0, 0.3424], ["Zn", "4i", 0.328, 0, 0.001], ["Ga", "2a", 0, 0, 0]]}}, "notes_on_the_results": {"notes": ["The magnetic order is undecided, since the lowest states are too close to rank with confidence. DFT often gives a metal weak moments that the real one lacks, so this one's may not be real.", "Its electrons could fill whole bands, but these overlap the next by at least 0.88 eV."]}, "run_times": {"relaxation_and_ground_state": ["The learned potential PET-MAD, first guess at the structure, which DFT may not use (9 atoms): 10 s on 4 vCPUs (AMD EPYC).", "r²SCAN single point, 2 runs (9 atoms): 9 s (80 k-points, spin-polarised) and 11 s (270 k-points, light settings) on 4 vCPUs (AMD EPYC).", "r²SCAN single point, 18 runs (spin-polarised): from 7 s (9 atoms, 270 k-points, light settings) to 36 s (36 atoms, 72 k-points, light settings) on 16 vCPUs (AMD EPYC), summing to 5.0 min.", "r²SCAN relaxation, 3 runs (spin-polarised): from 21 s (9 atoms, 324 k-points, 7 steps) to 73 s (18 atoms, 384 k-points, 6 steps) on 16 vCPUs (AMD EPYC), summing to 2.4 min.", "r²SCAN single point with band energies (18 atoms, 384 k-points, bands at 239 k-points, spin-polarised): 75 s on 16 vCPUs (AMD EPYC).", "Together these used 2.3 vCPU-hours."]}}